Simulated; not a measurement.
{"film": "amorphous In–Ga–Zn oxide (In:Ga:Zn = 2:2:1)", "defect": "one added H", "series": "Added H atoms in amorphous In–Ga–Zn oxide (In:Ga:Zn = 2:2:1), from site to site", "method": "Plane-wave PAW DFT in our DFT code, at the one k-point (¼, ¼, ¼) and at the film's own fixed lattice. r²SCAN found the structures, with the middle of a smooth cutoff at 330 eV in the searches and then at 540 eV. HSE06, DD-PBE0 and HISS are single points at those structures, at 510 eV. DD-PBE0 has 1/ε∞ = 0.278 of exact exchange, by the film's calculated ε∞, and HISS is a double range-separated hybrid. An even number of electrons was relaxed without spin, and then tested for a lower magnetic state in r²SCAN, but in the hybrids only at saddles with a narrow gap. \"HSE06, relaxed\" is no single point, but has each structure converged again in HSE06. At each charge DFT relaxed starting structures about the site, and for a full shell that stayed there a learned potential proposed more. The lowest form at the site was taken, which needn't be the lowest in the cell. Where hops were searched, it then settled, step by step, into any lower minimum that it reaches with its electrons kept, either over less than 0.2 eV or, if that minimum is no hop away, by a way no higher than its lowest hop. Values are for the settled form unless they say otherwise. H was searched throughout one sphere, of radius 3.5 Å about an O, so its forms lie at different places. At +1 it's a hydroxyl. At −1 it was searched as H⁻ on metal, and separately as a hydroxyl beside two electrons that metals trap within 4.2 Å of the H, and a level takes the lower of those in each method unless it says otherwise. That second search mostly began by drawing two metals together as the O between them made way. It had no learned potential, hops or settling, so how fast its form arises is unknown, and charge 0 wasn't started from it. A formation energy has the Fermi level at the conduction edge, counts O from ½O₂ and H from ½H₂ at rest, and has Kumagai and Oba's correction for a charge's images. A level (q/q′) is the Fermi level at which those charges tie. Levels are counted from the same method's conduction edge in the perfect cell, with its atoms at rest, so a negative one is in the gap and a positive one in the band. That edge is at Γ, from a 2×2×2 mesh. Electrons that spread over more than a quarter of the atoms are the band's, and give no value. Atoms' shares and charges, lengths and harmonic wavenumbers are r²SCAN's. A free energy adds the ideal gas and three modes for each atom that comes or goes, and no other change in the film's vibrations or edges. To see whether the glass itself had relaxed, each full shell's form was undone, with any missing O put back in the best of up to 25 holes. A form one hop away wasn't, and may include such a gain. It's the end of one of the lowest few hops, and others may end lower. In, Ga and Zn count as bonded to O within 2.65, 2.35 and 2.5 Å, and to H within 2.45, 2.2 and 2.25. A bond to O is broken or made if it passes that by 0.15 Å on both sides. Coordinates are in Å from the O, the vacant site, the H or the middle of two H.", "film's_making": "The film is modelled by 8 cubic, periodic and stoichiometric cells of 168 atoms, with no surface and no hydrogen of their own. A learned potential cooled each from a melt, at 10 K/ps from 1,900 to 700 K, at no pressure. r²SCAN relaxed the cells to zero pressure, though a cube keeps a shear stress of about 1 GPa, and aged them: it put a vacancy (neutral, and +2) or a proton at each O, or a hydride beside each metal atom, relaxed, undid that and relaxed again, and kept any form that was over 0.04 eV lower with no O–O or metal–metal bond. A wider search can still find lower ones. A sputtered or ALD film isn't made so, and its structure may differ.", "known_errors": "At 34 sites r²SCAN's search was repeated with twice the effort and another seed. Of their 60 forms, 49 kept their energy within 0.05 eV. Seven came out lower, by up to 0.4 eV (about 30% of r²SCAN's gap), and four higher, by up to 0.75. Forms in five compositions were relaxed again in cells eight times as large, in r²SCAN at the lower cutoff and with no new search. Some bare vacancies then gave their electrons to the band, and fell by 0.4 to 1.5 eV (30% of r²SCAN's gap or more), so the small cell can hold forms that a film wouldn't. They were all three neutral ones whose filled level lay within 0.3 eV of the conduction edge, three of 13 from there to 0.7, and seven of nine at +1 within 0.6, but none of 13 deeper forms. With electrons kept at the defect, 39 levels moved by 0.05 eV (root mean square; 4% of that gap), and 81 formation energies by 0.06, but 20 others, in which more than five atoms move over 0.5 Å, by 0.18 (15%). At the same structures, 16 r²SCAN levels differed in VASP by 0.04 eV, and 40 formation energies by 0.07 (root mean squares; 3 and 5% of the gap). From each method's conduction edge, 29 levels lay on average 0.57 eV higher in r²SCAN than in the RPA with G₀W₀'s edge, and 0.40 higher in HSE06 (19 and 14% of G₀W₀'s gap). DD-PBE0's and HISS's differed from the RPA's by 2 and 5% of it (root mean squares), though their gaps are 17% wider. Those tests were made before the hydroxyl was searched at −1. With about twice the starts its energy stayed within 0.05 eV at 17 of 24 sites, fell at six, by up to 0.3 eV (about 25% of r²SCAN's gap), and rose at one, by 0.4. A site then also starts from the whole cell's other minima, which lowered about one in eight, by a median of 0.3 eV and up to 1.2. Others may be missed by as much. In cells eight times as large, 20 forms with two electrons trapped beside one H were relaxed again too. Five of the nine whose filled level lay over r²SCAN's conduction edge or within 0.3 eV of it gave them to the band, but none of 11 deeper ones. With their electrons kept, their levels moved by 0.05 eV (root mean square; 3% of r²SCAN's gap). With the hydroxyl, 13 r²SCAN levels differed in VASP by 0.02 eV (2% of the gap), and 11 lay on average 0.57 eV over the RPA's, HSE06's 0.36 over, DD-PBE0's 0.04 under and HISS's 0.06 over (19, 12, 1 and 2% of G₀W₀'s gap). The correction for images puts its whole charge at the H, which by a model of two point charges lowers its level by about 0.02 eV.", "lab_check": "We found no measured thermodynamic level or formation energy of this defect in an amorphous film, so those and their trends with composition are unchecked. r²SCAN and HSE06 make H a shallow donor in crystalline ZnO, In₂O₃ and β-Ga₂O₃, as H or muonium is observed to be, while DD-PBE0 and HISS put its (+1/−1) level 0.3 eV under β-Ga₂O₃'s conduction edge. In dense amorphous InGaZnO₄ each method makes the lowest H⁺ stabler than the lowest H⁻ up to the conduction edge, in all eight cells, and in HSE06 no neutral atom was stable at any of 58 sites, as measured carriers and muons imply. A hydroxyl beside two trapped electrons, which was searched after that check, is stabler than the cell's lowest H⁺ at the edge in one of them in DD-PBE0 and HISS, and in none in r²SCAN or HSE06. With no bar set, H⁻'s filled level there (at the 50 or so sites where it stood out from the valence band) was on average 27% shallower in HSE06 than a measured state that grows with H but may be OH's, and 3 to 6% deeper in HISS and DD-PBE0. Five of hydrogen's harmonic wavenumbers in crystalline ZnO and In₂O₃ were 5.3% from measured ones in r²SCAN (root mean square, with the stretches' anharmonicity taken out), which just misses our bar of 5%. HSE06's gap of amorphous InGaZnO₄ is 21% under measured ones, and DD-PBE0's and HISS's are 8 to 9% over.", "cell": {"atoms": "In28 Ga28 Zn14 O98", "side_Å": 12.9, "film's_density_g/cm³": 5.88}, "site": "cell 2, site 139, an O that was chosen at random, apart from its cell's others", "cell's_gap_eV": {"r²SCAN": 1.3, "HSE06": 2.39, "DD-PBE0": 3.36, "HISS": 3.34, "HSE06, relaxed": 2.47}, "calculated_static_permittivity_in_the_correction": 12.5, "charges": [{"charge": "+1", "starting_structures": "53, of which 12 went to another place or bonding", "hydrogen_is": "a hydroxyl", "hydrogen": [{"nearest_O_Å": 1.01, "next_O_Å": 1.56, "between_those_O_Å": 2.56, "nearest_O's_metals": "Zn at 1.99 Å (4 O), In at 2.17 Å (5 O), In at 2.59 Å (6 O)", "Bader_charge_e": 0.63}], "from_the_chosen_site_Å": 3.66, "film's_change": {"furthest_move": "In by 0.79 Å", "move_over_0.5_Å": "1 In, 1 Zn and 3 O", "bonds_broken": "1 In–O and 1 Zn–O", "bonds_made": "1 In–O, 1 Ga–O and 1 Zn–O"}, "atoms_within_3.5_Å_xyz": "H 0.00 0.00 0.00; O 0.10 -0.20 -0.98; O 0.13 0.32 1.52; Zn -0.37 -2.13 -1.12; In 2.38 0.97 -0.62; In -1.71 0.35 -2.04; O -0.68 -2.59 0.74; Zn 0.34 -1.70 2.19; Ga -1.19 1.39 2.23; O 1.23 2.72 -0.59; O 3.12 -0.96 -0.81; O -2.25 -1.74 -1.92; In 1.76 1.05 2.83", "H's_wavenumbers_cm⁻¹": [2840, 1176, 1105], "formation_energy_eV": {"r²SCAN": -1.42, "HSE06": -1.31, "DD-PBE0": -0.92, "HISS": -1.03, "HSE06, relaxed": -1.26}, "of_which_the_images'_correction_in_r²SCAN_eV": 0.08, "to_add_for_a_free_energy_eV": {"for its H, against 0.05 bar of H₂": {"100 °C": 0.44}}}, {"charge": "0", "searched_without": "any start from the hydroxyl beside trapped electrons, which with one electron may be a form too, and the lowest", "starting_structures": "2, of which 1 gave electrons to the conduction band", "hydrogen_is": "H on metal", "hydrogen": [{"nearest_O_Å": 2.098, "its_metals": "In at 2.27 Å (4 O), In at 2.35 Å (6 O)", "Bader_charge_e": -0.09}], "from_the_chosen_site_Å": 2.5, "film's_change": {"furthest_move": "O by 0.61 Å", "move_over_0.5_Å": "1 O", "bonds_made": "1 Ga–O"}, "formation_energy_eV": {"r²SCAN": 2.39, "HSE06": 2.57, "DD-PBE0": 2.59, "HISS": 2.68, "HSE06, relaxed": 2.58}}, {"charge": "−1", "searched_as": "H⁻ on metal", "starting_structures": "45, of which 10 went to another place or bonding and 13 gave electrons to the conduction band", "hydrogen_is": "H on metal", "hydrogen": [{"nearest_O_Å": 2.358, "its_metals": "In at 1.98 Å (4 O), Ga at 2.11 Å (4 O), In at 2.17 Å (6 O)", "Bader_charge_e": -0.5}], "from_the_chosen_site_Å": 2.38, "film's_change": {"furthest_move": "O by 0.61 Å", "move_over_0.5_Å": "1 O", "bonds_made": "1 Ga–O"}, "atoms_within_3.5_Å_xyz": "H 0.00 0.00 0.00; In 0.98 -1.69 0.32; Ga -0.29 0.77 1.95; In -1.97 -0.72 -0.54; O -0.39 -0.87 -2.16; O 1.23 -0.42 2.03; O -2.00 0.17 1.47; O 1.75 1.43 -1.13; Ga 0.71 0.56 -2.43; O -0.48 2.37 1.02; O -1.04 -2.39 0.26; Ga 1.15 2.74 0.09; O 2.56 -1.30 -1.01; O -2.95 0.95 -1.30", "H's_wavenumbers_cm⁻¹": [1074, 1017, 920], "highest_filled_Kohn–Sham_level_with_over_8%_on_H,_where_near_or_over_the_valence_edge_eV": {"r²SCAN": -0.78, "HSE06": -1.55, "DD-PBE0": -2.46, "HISS": -2.27, "HSE06, relaxed": -1.61}, "formation_energy_eV": {"r²SCAN": 1.93, "HSE06": 1.78, "DD-PBE0": 1.37, "HISS": 1.49, "HSE06, relaxed": 1.74}, "of_which_the_images'_correction_in_r²SCAN_eV": 0.11, "to_add_for_a_free_energy_eV": {"for its H, against 0.05 bar of H₂": {"100 °C": 0.3, "250 °C": 0.43}}}, {"charge": "−1", "searched_as": "a hydroxyl beside two trapped electrons", "starting_structures": "98, of which 33 gave electrons to the conduction band, 24 went to another place or bonding and 5 trapped their charge elsewhere in the film", "hydrogen_is": "a hydroxyl", "hydrogen": [{"nearest_O_Å": 1.001, "next_O_Å": 1.62, "between_those_O_Å": 2.6, "nearest_O's_metals": "Ga at 1.93 Å (5 O), In at 2.19 Å (6 O)", "Bader_charge_e": 0.62}], "trapped_electrons": {"of_the_highest_filled_level": "Ga with 3 O has 15% (and gains 0.57 e), In with 3 O has 15% (and gains 0.56 e)", "closest_of_those_metals": "Ga–In at 2.65 Å, against 4.39 in the perfect film"}, "from_the_chosen_site_Å": 1.18, "film's_change": {"furthest_move": "In by 1.73 Å", "move_over_0.5_Å": "1 In and 2 O", "bonds_broken": "3 In–O and 2 Ga–O", "bonds_made": "1 In–O, 1 Ga–O and 1 Zn–O"}, "atoms_within_3.5_Å_xyz": "H 0.00 0.00 0.00; O -0.07 0.85 -0.52; O 0.31 -1.10 1.15; Ga 1.47 1.83 0.10; O 0.63 -1.53 -1.71; In -0.59 -0.02 -2.46; In -1.47 -0.70 2.21; O 2.78 0.44 -0.16; In 2.10 -0.25 1.94; O 1.42 1.78 1.93; O -2.72 0.84 1.35; Zn -0.06 -2.98 1.24; O -2.49 -0.97 -1.89; In 2.63 -0.96 -1.74; O -2.09 -2.48 0.83", "H's_wavenumbers_cm⁻¹": [2993, 1286, 994], "trapped_electrons'_Kohn–Sham_level_eV": {"r²SCAN": -0.81, "HSE06": -1.53, "DD-PBE0": -2.42, "HISS": -2.17, "HSE06, relaxed": -1.61}, "formation_energy_eV": {"r²SCAN": 0.33, "HSE06": 0.11, "DD-PBE0": -0.28, "HISS": -0.12, "HSE06, relaxed": 0.06}, "of_which_the_images'_correction_in_r²SCAN_eV": 0.11, "to_add_for_a_free_energy_eV": {"for its H, against 0.05 bar of H₂": {"100 °C": 0.45}}, "relaxed_at_+1,_in_r²SCAN_at_the_lower_cutoff": {"over_the_form_given_at_+1_eV": 0.85, "film's_furthest_atom_from_its_first_place_Å": 0.58}}], "level_(+1/−1)_from_the_conduction_edge_eV": {"r²SCAN": 0.87, "HSE06": 0.71, "DD-PBE0": 0.32, "HISS": 0.45, "HSE06, relaxed": 0.66}, "that_level_with_each_form_at_−1_eV": {"searched as H⁻ on metal": {"r²SCAN": 1.67, "HSE06": 1.54, "DD-PBE0": 1.14, "HISS": 1.26, "HSE06, relaxed": 1.5}, "searched as a hydroxyl beside two trapped electrons": {"r²SCAN": 0.87, "HSE06": 0.71, "DD-PBE0": 0.32, "HISS": 0.45, "HSE06, relaxed": 0.66}}, "stable_charge_at_the_conduction_edge,_before_any_hop": {"r²SCAN": "+1", "HSE06": "+1", "DD-PBE0": "+1", "HISS": "+1", "HSE06, relaxed": "+1"}, "those_methods_agree_on_it": true, "notes": ["At charge +1, it settled outside the places or the bonding that were searched, and the values are for where it went."], "note_on_the_runs": "A run of rough relaxations has up to four, with the time of all and the steps of the longest.", "run_times": ["rough r²SCAN relaxations of a search, in our DFT code, 33 runs (168 to 169 atoms): 40 to 485 s each on 8 vCPUs (AMD EPYC).", "relaxations with a learned potential, and not DFT, 2 runs (169 atoms): 7 s each on one shared H100.", "r²SCAN relaxation and single point, in our DFT code, 8 runs (168 to 169 atoms): 152 to 473 s each on 8 vCPUs (AMD EPYC, Intel Xeon).", "single points in HSE06, DD-PBE0, HISS, with the search for lower states, in our DFT code, 4 runs (168 to 169 atoms): 47 to 148 s each on one H200.", "HSE06 relaxation and single point, in our DFT code, 4 runs (168 to 169 atoms): 22 to 40 s each on one H200.", "r²SCAN force constants by finite differences, in our DFT code, 3 runs (169 atoms): 209 to 477 s each on 8 vCPUs (AMD EPYC).", "the molecule H₂ in each method, in our DFT code (2 atoms): 50 s on one H200.", "rough r²SCAN relaxations of a search, in our DFT code, 27 runs (168 to 169 atoms): 198 to 2,330 s each on 4 vCPUs (AMD EPYC, Intel Xeon).", "single points in HSE06, DD-PBE0, HISS, with the search for lower states, in our DFT code (169 atoms): 57 s on one H100.", "HSE06 relaxation and single point, in our DFT code (169 atoms): 23 s on one H100.", "single points in r²SCAN, HSE06, DD-PBE0, HISS, with the search for lower states, in our DFT code (168 atoms): 144 s on one H200.", "single points in HSE06, with the search for lower states, in our DFT code (168 atoms): 38 s on one H200."]}